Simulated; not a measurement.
{"material": "amorphous Si₇₁Mg₂₉ oxide", "family": "silicate glasses and oxynitrides", "design": {"base": "Si", "second": "Mg", "second_percent": 29, "third": null, "third_percent": 0, "fourth": null, "fourth_percent": 0, "nitrogen": 0}, "nominal_atomic_percent": {"Mg": 10.7, "O": 63.1, "Si": 26.2}, "method": "One cell of this glass, which learned potentials quenched from the melt and DFT then relaxed. One cell's values scatter about the glass's. Springs kept the hot anions from pairing. So fast a quench leaves more disorder than a real glass has, and the composition may really crystallise or unmix. VASP then calculated the cells in r²SCAN+rVV10 at one k-point, without spin. A cell counts as relaxed if no force is over 0.15 eV/Å. A learned potential proposes how the ions follow a strain or a field, and directions in which it slides are pinned. That can leave one cell's modulus a fifth too high. The moduli are Voigt's averages, an upper bound. Neighbours are counted within 1.32 times the cation's usual distance to its three nearest anions, and their means are over the cations. The mean bond length averages each kind of bond's median. The formation energy is from the elements' crystals and molecules, whose runs had their own cutoff and k-meshes, with no correction. The electrons' responses are plain r²SCAN's. The spectrum is of independent electrons on a finer mesh, with the empty bands raised by HSE06's shift. Tauc's line is fitted where α is 30,000 to 200,000 per cm, and no gap is given where it ends well below the cells' lowest transitions. The index is at 633 nm, from ε∞ in a finite field, with that spectrum's dispersion.", "check_against_measurements": {"summary": "Against measurements on dense films and bulk glasses of oxides and oxynitrides, this method's mean error, and its root-mean-square error in a change, were: density 1% low and 5% (45 cases); Young's modulus 18% low and 21% (29 cases); index 1% high and 3% (34 cases); dielectric constant κ 3% low and 37% (76 cases); Tauc gap 13% low and 23% (31 cases, and 1 with no value). Over amorphous materials of all sorts, they were 1% high and 2% for 50 bond lengths, and 1% high and 13% for 53 coordination numbers. No formation energy or thermal conductivity was compared.", "properties": {"density": {"bar": "met", "least_change_taken_as_resolved": "12%"}, "Young's modulus": {"bar": "missed, with an error in a change of 21% (23% among films), against a bar of 11% and 64% for predicting no change", "least_change_taken_as_resolved": "26%"}, "refractive index": {"bar": "missed, with an error in a change of 4.1% among films, against a bar of 3.5% and 19% for predicting no change", "least_change_taken_as_resolved": "7%"}, "dielectric constant κ": {"bar": "missed, with an error in a change of 37% (45% among films), against a bar of 15% and 90% for predicting no change", "least_change_taken_as_resolved": "57%"}, "Tauc gap": {"bar": "missed, with an error in a change of 23%, against a bar of 9% and 39% for predicting no change", "least_change_taken_as_resolved": "26%"}, "mean bond length": {"bar": "missed, with an error in a change of 2.7% among films, against a bar of 2% and 22% for predicting no change", "least_change_taken_as_resolved": "4%"}, "mean coordination number": {"bar": "missed, with an error in a change of 13% (15% among films), against a bar of 10% and 69% for predicting no change", "least_change_taken_as_resolved": "17%"}}}, "atoms_in_the_cell": {"Mg": 10, "O": 62, "Si": 26}, "density_g_per_cm3": 2.539, "youngs_modulus_gpa": 81.922, "mean_coordination": 4.083, "mean_bond_length_angstrom": 1.732, "formation_energy_ev_per_atom": -2.959, "bulk_modulus_gpa": 56.182, "shear_modulus_gpa": 32.587, "failures": [], "structure_from_the_learned_potential": {"cubic_cell_side_angstrom": 10.882, "positions_angstrom": {"Mg": [[6.558, 9.156, 7.85], [5.245, 8.457, 10.112], [7.602, 7.979, 2.666], [2.36, 0.695, 7.59], [8.792, 5.765, 1.445], [3.295, 5.829, 0.366], [6.11, 3.995, 6.192], [5.204, 4.213, 3.473], [3.558, 7.005, 7.982], [5.833, 10.669, 4.64]], "O": [[10.377, 5.854, 7.945], [1.656, 4.868, 3.403], [0.223, 10.716, 0.437], [5.06, 8.089, 7.132], [5.72, 1.207, 0.364], [1.082, 6.978, 4.834], [4.354, 3.535, 5.052], [8.426, 5.784, 10.148], [0.445, 8.788, 2.255], [10.488, 4.908, 1.559], [3.033, 8.356, 2.789], [3.524, 5.63, 9.31], [6.882, 5.469, 1.573], [3.648, 6.455, 4.417], [8.871, 1.133, 7.375], [8.589, 6.465, 3.369], [7.946, 1.148, 3.773], [1.198, 9.706, 5.174], [2.342, 4.933, 6.031], [9.568, 10.237, 4.808], [2.612, 8.085, 6.553], [4.863, 7.069, 0.437], [1.146, 7.669, 9.167], [3.545, 8.537, 9.173], [6.246, 2.712, 2.525], [0.218, 1.211, 5.803], [6.862, 2.31, 6.054], [8.241, 7.773, 0.789], [8.003, 4.587, 7.831], [6.026, 4.703, 9.494], [8.102, 0.646, 10.4], [4.525, 8.977, 4.779], [3.722, 10.529, 6.728], [9.158, 10.201, 2.204], [6.758, 10.603, 6.542], [0.461, 0.368, 3.164], [8.719, 2.194, 1.554], [5.592, 7.416, 2.877], [6.613, 5.119, 4.698], [2.078, 4.132, 0.816], [6.896, 7.755, 9.23], [8.131, 3.257, 10.162], [3.939, 3.216, 10.037], [5.119, 0.383, 2.949], [5.981, 10.113, 9.526], [7.248, 9.499, 3.81], [9.145, 5.274, 5.632], [0.477, 1.218, 8.338], [1.638, 10.392, 9.267], [6.502, 1.543, 8.559], [2.646, 2.441, 6.975], [3.774, 2.301, 1.639], [10.835, 8.206, 6.93], [2.261, 8.862, 0.426], [4.54, 4.198, 7.45], [2.017, 1.643, 10.59], [8.494, 3.793, 3.554], [9.452, 8.023, 9.218], [10.274, 3.366, 7.122], [4.33, 5.199, 2.014], [1.716, 6.54, 1.398], [10.393, 1.99, 10.398]], "Si": [[4.23, 7.792, 3.695], [10.644, 7.407, 8.338], [10.343, 1.752, 7.177], [1.823, 8.134, 1.768], [7.625, 4.565, 9.431], [0.164, 0.002, 4.734], [5.198, 1.519, 1.879], [2.922, 2.782, 0.354], [3.365, 3.638, 6.301], [1.132, 8.244, 5.838], [7.228, 1.193, 7.098], [6.53, 0.66, 9.942], [4.503, 4.378, 9.08], [1.114, 5.021, 1.864], [2.104, 8.913, 9.713], [8.181, 5.232, 4.302], [8.465, 10.5, 3.651], [2.169, 5.766, 4.65], [7.862, 2.496, 2.869], [9.485, 4.766, 7.109], [10.757, 10.296, 1.934], [8.873, 1.999, 10.848], [4.005, 9.036, 6.367], [8.192, 7.438, 10.105], [5.517, 6.225, 1.635], [0.685, 0.856, 10.046]]}}, "structure_relaxed_by_dft": {"cubic_cell_side_angstrom": 10.872, "positions_angstrom": {"Mg": [[6.55, 9.149, 7.83], [5.258, 8.453, 10.113], [7.58, 7.982, 2.668], [2.379, 0.688, 7.622], [8.775, 5.77, 1.45], [3.284, 5.822, 0.359], [6.087, 3.993, 6.175], [5.19, 4.214, 3.472], [3.567, 6.994, 7.972], [5.811, 10.641, 4.638]], "O": [[10.38, 5.854, 7.936], [1.646, 4.851, 3.405], [0.203, 10.695, 0.421], [5.064, 8.071, 7.114], [5.732, 1.233, 0.357], [1.076, 6.975, 4.827], [4.343, 3.526, 5.049], [8.418, 5.786, 10.155], [0.427, 8.771, 2.244], [10.464, 4.907, 1.555], [3.018, 8.348, 2.794], [3.517, 5.623, 9.299], [6.873, 5.441, 1.575], [3.642, 6.441, 4.413], [8.866, 1.12, 7.373], [8.577, 6.472, 3.361], [7.954, 1.152, 3.778], [1.206, 9.703, 5.157], [2.333, 4.927, 6.032], [9.568, 10.211, 4.795], [2.611, 8.077, 6.548], [4.863, 7.051, 0.423], [1.168, 7.649, 9.16], [3.567, 8.527, 9.161], [6.235, 2.709, 2.539], [0.202, 1.223, 5.776], [6.886, 2.332, 6.045], [8.207, 7.78, 0.794], [8.006, 4.599, 7.831], [6.022, 4.702, 9.481], [8.11, 0.649, 10.385], [4.514, 8.968, 4.775], [3.724, 10.522, 6.732], [9.132, 10.191, 2.2], [6.741, 10.607, 6.527], [0.452, 0.373, 3.143], [8.706, 2.204, 1.555], [5.581, 7.405, 2.867], [6.597, 5.126, 4.695], [2.073, 4.122, 0.822], [6.898, 7.746, 9.205], [8.124, 3.258, 10.151], [3.943, 3.219, 10.044], [5.137, 0.357, 2.926], [5.993, 10.107, 9.522], [7.231, 9.487, 3.826], [9.139, 5.288, 5.629], [0.473, 1.208, 8.325], [1.646, 10.376, 9.256], [6.498, 1.552, 8.545], [2.629, 2.429, 6.978], [3.769, 2.286, 1.646], [10.832, 8.217, 6.936], [2.267, 8.847, 0.424], [4.529, 4.182, 7.443], [2.027, 1.629, 10.575], [8.483, 3.795, 3.568], [9.468, 8.017, 9.239], [10.265, 3.365, 7.113], [4.316, 5.189, 2.01], [1.708, 6.528, 1.402], [10.397, 1.998, 10.399]], "Si": [[4.221, 7.781, 3.692], [10.649, 7.404, 8.339], [10.335, 1.749, 7.163], [1.813, 8.124, 1.764], [7.621, 4.571, 9.426], [0.168, 0.007, 4.717], [5.201, 1.516, 1.874], [2.917, 2.773, 0.36], [3.349, 3.625, 6.299], [1.131, 8.245, 5.831], [7.229, 1.2, 7.083], [6.537, 0.669, 9.929], [4.5, 4.371, 9.073], [1.104, 5.009, 1.864], [2.123, 8.898, 9.699], [8.17, 5.24, 4.304], [8.449, 10.488, 3.657], [2.16, 5.757, 4.647], [7.855, 2.5, 2.876], [9.484, 4.769, 7.103], [10.732, 10.283, 1.921], [8.875, 2.008, 10.84], [4.003, 9.028, 6.364], [8.186, 7.441, 10.098], [5.51, 6.209, 1.626], [0.685, 0.849, 10.031]]}}, "run_times": ["melt and quench on the learned potential PET-MAD-S 1.6 (with VASP's single points, to correct its pressure), 6 runs (98 to 100 atoms): 6,763 to 7,329 s each on 4 vCPUs (AMD EPYC).", "r²SCAN+rVV10 relaxation in VASP, 6 runs (98 to 100 atoms): 259 to 435 s each on 16 vCPUs (AMD EPYC).", "r²SCAN response to a field in VASP, 4 runs (98 to 100 atoms): 782 to 1,646 s each on 16 vCPUs (AMD EPYC, Intel Xeon).", "r²SCAN+rVV10 force constants in VASP, 4 runs (98 to 100 atoms): 398 to 797 s each on 16 vCPUs (AMD EPYC, Intel Xeon).", "r²SCAN+rVV10 elastic constants in VASP, 6 runs (98 to 100 atoms): 650 to 932 s each on 16 vCPUs (AMD EPYC, Intel Xeon).", "HSE06 levels in VASP, 4 runs (98 to 100 atoms): 99 to 180 s each on 16 vCPUs (AMD EPYC, Intel Xeon).", "r²SCAN optical spectrum in VASP, 4 runs (98 to 100 atoms): 360 to 503 s each on 16 vCPUs (AMD EPYC).", "r²SCAN response to a field in VASP (again, by damped steps, as the Born charges had missed their sum rule) (100 atoms): 1,748 s on 16 vCPUs (AMD EPYC)."]}